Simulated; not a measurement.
{"formula": "C2H4N4O", "space_group": "P2_1/c", "property": "band gap", "method": {"name": "HSE06, without phonons or spin–orbit coupling, but for the values that name the coupling", "program": "dft", "known_error": "In our tests on crystals of molecules or rare-gas atoms, HSE06's gap was 2 to 4.6 eV narrower than our G₀W₀'s and 3.8 narrower than one measured band gap, though 0.3 above one edge of absorption."}, "values": {"band_gap_eV": 5.39, "gap_type": "direct", "valence_top_at": "Γ", "conduction_bottom_at": "Γ", "least_direct_gap_eV": 5.39, "band_gap_with_spin_orbit_eV": 5.39}, "structure": {"cell": {"a": 6.304, "b": 5.088, "c": 13.565, "beta": 108.73}, "sites": [["C", "4e", 0.1586, 0.2367, 0.4085], ["C", "4e", 0.2653, 0.2177, 0.5252], ["H", "4e", 0.0551, 0.0179, 0.2746], ["H", "4e", 0.1717, 0.6611, 0.8884], ["H", "4e", 0.1533, 0.1872, 0.0616], ["H", "4e", 0.4227, 0.1718, 0.0467], ["O", "4e", 0.1019, 0.0422, 0.87], ["N", "4e", 0.1314, 0.0168, 0.3535], ["N", "4e", 0.3077, 0.559, 0.0576], ["N", "4e", 0.3491, 0.6028, 0.1505], ["N", "4e", 0.387, 0.6678, 0.2342]], "relaxed_in": "r²SCAN+rVV10", "starting_structure": "a measured one from the Crystallography Open Database"}, "ground_state": {"method": "r²SCAN+rVV10", "program": "dft", "energy_above_hull_meV_per_atom": 300, "band_gap_eV": 4.25, "magnetic_order": "none"}, "notes_on_the_results": {"notes": ["Spin–orbit coupling doesn't change the gap in r²SCAN on this structure, and so is taken not to change HSE06's.", "The remaining notes are on the crystal's structure and ground state.", "Its volume ends 6% smaller than in the measured structure from which it began. The calculation leaves out thermal and zero-point expansion."]}, "run_times": {"this_property": ["HSE06 single point with band energies (44 atoms, 12 k-points, bands at 6 k-points): 20 s on 16 vCPUs (AMD EPYC).", "r²SCAN single point (44 atoms, 24 k-points): 13 s on 4 vCPUs (AMD EPYC).", "r²SCAN single point (44 atoms, 100 k-points): 12 s on 16 vCPUs (AMD EPYC).", "r²SCAN single point with band energies, 2 runs (44 atoms, 24 k-points): 5 s (bands at 5 k-points) and 8 s (bands at 70 k-points) on 16 vCPUs (AMD EPYC).", "r²SCAN+SOC single point with band energies (44 atoms, 24 k-points, with a search for the band edges over many further k-points): 15 s on 16 vCPUs (AMD EPYC).", "Together these used 17 vCPU-minutes.", "Of these, the runs added for a study of the band edges with spin–orbit coupling (methods run: r²SCAN, r²SCAN+SOC) used 12 vCPU-minutes.", "A calculation may also rest on runs that weren't added for it."]}}